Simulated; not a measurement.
{"formula": "InGeSbO6", "space_group": "P4_2nm", "property": "elastic stiffness", "method": {"name": "r²SCAN, from the stresses under strains of about 1% with the atoms relaxed, at 0 K", "program": "dft", "known_error": "In our tests of r²SCAN on semiconductors and insulators without moments, the bulk modulus was typically 6% from the measured one (167 crystals), and the shear modulus 4%, mostly too high (57)."}, "notes": ["The constants are the independent ones, in Voigt's notation, with x along a and y in the plane of a and b.", "The first three moduli are a polycrystal's, as Hill's means of Reuss's and Voigt's bounds, and they give the sound speeds and the Debye temperature. The hydrostatic bulk modulus is a single crystal's, in the limit of zero pressure. The minimum conductivity is Cahill's estimate of what vibrations alone would carry in the same solid fully disordered, at high temperature, and isn't the crystal's.", "An elastically stable crystal can still have unstable vibrations.", "The values leave out spin–orbit coupling.", "The remaining notes are on the crystal's structure and ground state.", "The gap of an oxide of Zn, Cd, In or tetravalent Sn in r²SCAN is often half the real one."], "values": {"bulk_modulus_GPa": 213, "shear_modulus_GPa": 104, "young_modulus_GPa": 268, "poisson_ratio": 0.29, "elastically_stable": true, "elastic_constants_GPa": {"C11": 271, "C12": 176, "C13": 148, "C33": 462, "C44": 96.9, "C66": 208}, "density_g_per_cm3": 6.69, "hydrostatic_bulk_modulus_GPa": 209, "bulk_modulus_bounds_GPa": [209, 216], "shear_modulus_bounds_GPa": [91.6, 116], "universal_anisotropy_index": 1.4, "bulk_over_shear_modulus": 2.05, "young_moduli_along_x_y_z_GPa": [149, 149, 364], "linear_compressibilities_along_x_y_z_per_TPa": [1.93, 1.93, 0.93], "longitudinal_sound_speed_km_per_s": 7.24, "transverse_sound_speed_km_per_s": 3.94, "mean_sound_speed_km_per_s": 4.39, "debye_temperature_K": 585, "minimum_lattice_thermal_conductivity_W_per_m_K": 1.7}, "structure": {"cell": {"a": 4.662, "c": 9.251}, "sites": [["In", "2a", 0, 0, 0], ["Ge", "2a", 0, 0, 0.332], ["Sb", "2a", 0, 0, 0.667], ["O", "4c", 0.1801, 0.1801, 0.4937], ["O", "4c", 0.1976, 0.1976, 0.1817], ["O", "4c", 0.2089, 0.2089, 0.8224]], "relaxed_in": "r²SCAN", "starting_structure": "a calculated one from the Alexandria database"}, "ground_state": {"method": "r²SCAN", "program": "dft", "energy_above_hull_meV_per_atom": 46, "magnetic_order": "none"}, "run_times": {"this_property": ["r²SCAN relaxation in a fixed cell for the elastic constants, 5 runs (18 atoms, 100 k-points): from 12 s (2 steps) to 24 s (5 steps) on 16 vCPUs (AMD EPYC), summing to 93 s."]}}